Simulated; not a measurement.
{"formula": "LaBi2O4I", "space_group": "P4/mmm", "property": "effective masses", "method": {"name": "r²SCAN without spin–orbit coupling or phonons, as the bare bands' conductivity masses, averaged over each edge's carriers at 300 K", "program": "The DFT code and BoltzTraP2 26.3.1", "known_error": "Without spin–orbit coupling, masses in compounds of Tl, Pb, Bi, Po or At can be far off, and in our tests on two lead chalcogenides were about four times the measured ones or more."}, "notes": ["A carrier's mass is the harmonic mean over directions.", "The distance to the next band is the least at one k-point, among the states within 0.1 eV of the edge.", "Spin–orbit coupling on its heavy atoms can change the masses markedly.", "Values are capped at 50 mₑ. A heavier mass is only rough, and the interpolation's noise can make it far too light.", "The remaining notes are on the crystal's structure and ground state.", "The gap in r²SCAN is typically 20 to 30% too narrow, by our tests.", "With spin–orbit coupling a gap in r²SCAN is usually too narrow, so it needn't be nearer the real one than the gap without."], "caution": "Some of these results are doubtful; see the notes after them.", "structure": {"cell": {"a": 4.008, "c": 9.791}, "sites": [["La", "1a", 0, 0, 0], ["Bi", "2h", 0.5, 0.5, 0.2607], ["O", "4i", 0, 0.5, 0.1539], ["I", "1b", 0, 0, 0.5]], "relaxed_in": "r²SCAN", "starting_structure": "a measured one from the Crystallography Open Database"}, "values": {"electron_mass_mₑ": 0.25, "electron_masses_by_direction_mₑ": {"in the ab plane": 0.19, "along c": 0.61}, "electron_density_of_states_mass_mₑ": 0.27, "effective_density_of_conduction_states_at_300_K_per_cm3": 3.6e+18, "conduction_bottom_at": "Γ", "distance_to_the_next_conduction_band_eV": 1.61, "hole_mass_mₑ": 0.88, "hole_masses_by_direction_mₑ": {"in the ab plane": 0.59, "along c": "over 50"}, "hole_density_of_states_mass_mₑ": 3.3, "effective_density_of_valence_states_at_300_K_per_cm3": 1.5e+20, "valence_top_at": "X", "distance_to_the_next_valence_band_eV": 0.16}, "ground_state": {"method": "r²SCAN", "program": "dft", "energy_above_hull_meV_per_atom": 0, "magnetic_order": "none"}, "notes_on_the_results": {"notes": ["Holes, whose edge lies at X: 0.59 mₑ in the ab plane and 130 along c, with a harmonic mean of 0.88. Their density-of-states mass, with all bands and valleys, is 3.34 mₑ. At the edge's own wavevector, the next band lies 0.46 eV lower. Among the states within 0.1 eV of the edge, that vertical distance falls to about 0.16 eV.", "With spin–orbit coupling the valence top is at R, so the holes' masses may differ from these."]}, "run_times": {"this_property": ["r²SCAN single point with band energies, 3 runs (8 atoms, 64 k-points): from 5 s (bands at 1 k-point) to 18 s (bands at 171 k-points) on 4 vCPUs (AMD EPYC), summing to 32 s.", "r²SCAN single point with band energies, 4 runs (8 atoms, 64 k-points): from 6 s (bands at 246 k-points) to 8 s (bands at 320 k-points) on 16 vCPUs (AMD EPYC), summing to 29 s.", "BoltzTraP2, band interpolation and Boltzmann transport (8 atoms, 3 bands, 669 irreducible k-points): 21 s on 4 vCPUs (AMD EPYC).", "Together these used 11 vCPU-minutes."]}}